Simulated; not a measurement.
{"formula": "C6H8MnO4S2", "space_group": "P2_12_12", "property": "Raman spectrum", "method": {"name": "harmonic modes at Γ, from force constants by displacements in r²SCAN+rVV10, and Born charges and Raman tensors by perturbation theory in PBEsol, with Placzek's formula for a powder's areas at 532 nm and 300 K, off resonance", "program": "The DFT code, with our own scripts for the modes, their symmetries and their areas", "known_error": "In our tests on 11 magnets with a gap, ten of them with a U, half of 62 measured Raman lines were met within 1.2%, and nine in ten within 3.8%."}, "notes": ["Strongest means of largest area. Widths aren't calculated, and a narrow line may stand taller.", "At third order the DFT code takes a magnet only in a GGA without a U, whose gap is usually far too narrow, and the response may then be several times too large. So the lines' areas, the permittivity and any longitudinal frequency are unsettled, and nothing that rests on them counts as a value.", "Only a few kinds of bond are examined in naming a mode's motion, so it may also stretch others.", "Polar modes are given at their transverse frequencies, with only the Raman area that is scattered within about 15 cm⁻¹ of those. Their longitudinal and oblique waves scatter at other frequencies, and are left out of the lines, the total and the shares.", "Scattering by magnons is left out.", "The remaining notes are on the crystal's structure and ground state.", "Without a U, the gap in r²SCAN+rVV10 of a compound with moments on an open d shell can be several times too narrow.", "r²SCAN+rVV10 can choose the wrong magnetic order, or give one to a crystal that really has none."], "caution": "Some of these results are doubtful; see the notes after them.", "structure": {"cell": {"a": 5.537, "b": 9.276, "c": 8.091}, "sites": [["Mn", "2a", 0, 0, 0.0146], ["H", "4c", 0.0141, 0.2916, 0.4046], ["H", "4c", 0.162, 0.6214, 0.2539], ["H", "4c", 0.1774, 0.9315, 0.5487], ["H", "4c", 0.2422, 0.0815, 0.4236], ["C", "4c", 0.0528, 0.7171, 0.2777], ["C", "4c", 0.1338, 0.9832, 0.431], ["C", "4c", 0.16, 0.2887, 0.1579], ["O", "4c", 0.2061, 0.1866, 0.0619], ["O", "4c", 0.2205, 0.9046, 0.834], ["S", "4c", 0.2464, 0.8731, 0.2623]], "relaxed_in": "r²SCAN+rVV10", "starting_structure": "a measured one from the Crystallography Open Database"}, "values": {"lines_allowed_by_symmetry": 123, "strongest_line_cm-1": null, "strongest_line_percent_of_area": null, "strongest_line_efficiency_1e-9_per_cm_per_sr": null, "total_efficiency_1e-9_per_cm_per_sr": null, "lines": [{"frequency_cm-1": 73, "symmetry": "B3", "area_percent_of_strongest": null, "kinetic_energy_and_motion": "C 38%, S 29%, O 16%; turns C₆H₈O₄S₂ groups"}, {"frequency_cm-1": 73, "symmetry": "B2", "area_percent_of_strongest": null, "kinetic_energy_and_motion": "C 42%, S 32%, O 16%"}, {"frequency_cm-1": 83, "symmetry": "B2", "area_percent_of_strongest": null, "kinetic_energy_and_motion": "O 45%, Mn 22%, C 18%; bends C₆H₈O₄S₂ groups"}, {"frequency_cm-1": 85, "symmetry": "A", "area_percent_of_strongest": null, "kinetic_energy_and_motion": "S 28%, O 25%, Mn 24%"}, {"frequency_cm-1": 89, "symmetry": "B3", "area_percent_of_strongest": null, "kinetic_energy_and_motion": "C 45%, S 23%; shifts C₆H₈O₄S₂ groups"}, {"frequency_cm-1": 93, "symmetry": "A", "area_percent_of_strongest": null, "kinetic_energy_and_motion": "O 58%, C 19%"}, {"frequency_cm-1": 107, "symmetry": "B3", "area_percent_of_strongest": null, "kinetic_energy_and_motion": "O 37%, Mn 23%, S 22%"}, {"frequency_cm-1": 116, "symmetry": "B1", "area_percent_of_strongest": null, "kinetic_energy_and_motion": "O 53%, C 25%, S 15%; turns C₆H₈O₄S₂ groups"}, {"frequency_cm-1": 122, "symmetry": "B2", "area_percent_of_strongest": null, "kinetic_energy_and_motion": "C 37%, O 33%, Mn 18%; turns C₆H₈O₄S₂ groups"}, {"frequency_cm-1": 126, "symmetry": "B3", "area_percent_of_strongest": null, "kinetic_energy_and_motion": "O 48%, C 23%, Mn 16%; bends C₆H₈O₄S₂ groups"}, {"frequency_cm-1": 128, "symmetry": "B2", "area_percent_of_strongest": null, "kinetic_energy_and_motion": "S 56%, O 17%, C 16%"}, {"frequency_cm-1": 141, "symmetry": "A", "area_percent_of_strongest": null, "kinetic_energy_and_motion": "S 34%, C 31%, O 18%"}, {"frequency_cm-1": 142, "symmetry": "B2", "area_percent_of_strongest": null, "kinetic_energy_and_motion": "C 31%, Mn 28%, O 20%; bends C₆H₈O₄S₂ groups"}, {"frequency_cm-1": 149, "symmetry": "B3", "area_percent_of_strongest": null, "kinetic_energy_and_motion": "S 38%, C 21%, O 20%; bends C₆H₈O₄S₂ groups"}, {"frequency_cm-1": 156, "symmetry": "A", "area_percent_of_strongest": null, "kinetic_energy_and_motion": "O 54%, S 24%, C 18%; bends C₆H₈O₄S₂ groups"}, {"frequency_cm-1": 157, "symmetry": "B1", "area_percent_of_strongest": null, "kinetic_energy_and_motion": "O 35%, S 27%, C 25%; bends C₆H₈O₄S₂ groups"}, {"frequency_cm-1": 158, "symmetry": "B3", "area_percent_of_strongest": null, "kinetic_energy_and_motion": "O 71%; bends C₆H₈O₄S₂ groups"}, {"frequency_cm-1": 167, "symmetry": "B2", "area_percent_of_strongest": null, "kinetic_energy_and_motion": "O 79%; bends C₆H₈O₄S₂ groups"}, {"frequency_cm-1": 168, "symmetry": "B1", "area_percent_of_strongest": null, "kinetic_energy_and_motion": "O 68%; bends C₆H₈O₄S₂ groups"}, {"frequency_cm-1": 176, "symmetry": "A", "area_percent_of_strongest": null, "kinetic_energy_and_motion": "O 48%, S 31%, C 17%; bends C₆H₈O₄S₂ groups"}, {"frequency_cm-1": 182, "symmetry": "B1", "area_percent_of_strongest": null, "kinetic_energy_and_motion": "S 40%, O 30%, C 26%; bends C₆H₈O₄S₂ groups"}, {"frequency_cm-1": 194, "symmetry": "B1", "area_percent_of_strongest": null, "kinetic_energy_and_motion": "S 49%, O 36%; bends C₆H₈O₄S₂ groups"}, {"frequency_cm-1": 199, "symmetry": "A", "area_percent_of_strongest": null, "kinetic_energy_and_motion": "O 41%, Mn 20%, C 19%; bends C₆H₈O₄S₂ groups"}, {"frequency_cm-1": 220, "symmetry": "B2", "area_percent_of_strongest": null, "kinetic_energy_and_motion": "Mn 42%, S 26%"}, {"frequency_cm-1": 221, "symmetry": "A", "area_percent_of_strongest": null, "kinetic_energy_and_motion": "O 32%, Mn 27%, S 22%"}, {"frequency_cm-1": 221, "symmetry": "B3", "area_percent_of_strongest": null, "kinetic_energy_and_motion": "Mn 47%, O 24%, S 19%"}, {"frequency_cm-1": 235, "symmetry": "B1", "area_percent_of_strongest": null, "kinetic_energy_and_motion": "Mn 44%, C 23%, O 17%"}, {"frequency_cm-1": 239, "symmetry": "B2", "area_percent_of_strongest": null, "kinetic_energy_and_motion": "Mn 32%, O 27%, S 23%"}, {"frequency_cm-1": 247, "symmetry": "B3", "area_percent_of_strongest": null, "kinetic_energy_and_motion": "Mn 38%, O 26%, C 17%"}, {"frequency_cm-1": 247, "symmetry": "A", "area_percent_of_strongest": null, "kinetic_energy_and_motion": "C 57%, H 34%; bends C₆H₈O₄S₂ groups"}, {"frequency_cm-1": 253, "symmetry": "B1", "area_percent_of_strongest": null, "kinetic_energy_and_motion": "C 51%, H 31%; bends C₆H₈O₄S₂ groups"}, {"frequency_cm-1": 307, "symmetry": "B2", "area_percent_of_strongest": null, "kinetic_energy_and_motion": "C 34%, H 29%, O 17%; bends C₆H₈O₄S₂ groups"}, {"frequency_cm-1": 310, "symmetry": "B1", "area_percent_of_strongest": null, "kinetic_energy_and_motion": "O 54%, S 20%, C 15%; bends C₆H₈O₄S₂ groups"}, {"frequency_cm-1": 313, "symmetry": "A", "area_percent_of_strongest": null, "kinetic_energy_and_motion": "O 48%, S 20%, C 17%; bends C₆H₈O₄S₂ groups"}, {"frequency_cm-1": 313, "symmetry": "B3", "area_percent_of_strongest": null, "kinetic_energy_and_motion": "C 45%, H 34%; bends C₆H₈O₄S₂ groups"}, {"frequency_cm-1": 313, "symmetry": "B2", "area_percent_of_strongest": null, "kinetic_energy_and_motion": "O 47%, C 21%; bends C₆H₈O₄S₂ groups"}, {"frequency_cm-1": 328, "symmetry": "B3", "area_percent_of_strongest": null, "kinetic_energy_and_motion": "O 52%, Mn 17%; bends C₆H₈O₄S₂ groups"}, {"frequency_cm-1": 344, "symmetry": "A", "area_percent_of_strongest": null, "kinetic_energy_and_motion": "H 33%, S 32%, C 20%; bends C₆H₈O₄S₂ groups"}, {"frequency_cm-1": 347, "symmetry": "B1", "area_percent_of_strongest": null, "kinetic_energy_and_motion": "H 37%, S 27%, C 25%; bends C₆H₈O₄S₂ groups"}, {"frequency_cm-1": 451, "symmetry": "B3", "area_percent_of_strongest": null, "kinetic_energy_and_motion": "C 44%, H 23%, S 16%; bends C₆H₈O₄S₂ groups"}, {"frequency_cm-1": 456, "symmetry": "B2", "area_percent_of_strongest": null, "kinetic_energy_and_motion": "C 45%, H 21%, S 18%; bends C₆H₈O₄S₂ groups"}, {"frequency_cm-1": 485, "symmetry": "B3", "area_percent_of_strongest": null, "kinetic_energy_and_motion": "O 45%, S 25%, C 18%; bends C₆H₈O₄S₂ groups"}, {"frequency_cm-1": 487, "symmetry": "B2", "area_percent_of_strongest": null, "kinetic_energy_and_motion": "O 45%, S 25%, C 19%; bends C₆H₈O₄S₂ groups"}, {"frequency_cm-1": 487, "symmetry": "A", "area_percent_of_strongest": null, "kinetic_energy_and_motion": "O 60%, S 21%; bends C₆H₈O₄S₂ groups"}, {"frequency_cm-1": 496, "symmetry": "B1", "area_percent_of_strongest": null, "kinetic_energy_and_motion": "O 56%, S 20%, C 17%; bends C₆H₈O₄S₂ groups"}, {"frequency_cm-1": 562, "symmetry": "B1", "area_percent_of_strongest": null, "kinetic_energy_and_motion": "C 43%, H 38%, O 17%; bends C₆H₈O₄S₂ groups"}, {"frequency_cm-1": 563, "symmetry": "A", "area_percent_of_strongest": null, "kinetic_energy_and_motion": "C 44%, H 39%, O 15%; bends C₆H₈O₄S₂ groups"}, {"frequency_cm-1": 566, "symmetry": "B2", "area_percent_of_strongest": null, "kinetic_energy_and_motion": "C 45%, H 33%, O 17%; bends C₆H₈O₄S₂ groups"}, {"frequency_cm-1": 566, "symmetry": "B3", "area_percent_of_strongest": null, "kinetic_energy_and_motion": "C 46%, H 33%, O 16%; bends C₆H₈O₄S₂ groups"}, {"frequency_cm-1": 644, "symmetry": "A", "area_percent_of_strongest": null, "kinetic_energy_and_motion": "C 57%, S 30%; stretches C–S"}, {"frequency_cm-1": 646, "symmetry": "B1", "area_percent_of_strongest": null, "kinetic_energy_and_motion": "C 56%, S 30%; stretches C–S"}, {"frequency_cm-1": 674, "symmetry": "B2", "area_percent_of_strongest": null, "kinetic_energy_and_motion": "C 47%, O 21%, H 18%"}, {"frequency_cm-1": 676, "symmetry": "B3", "area_percent_of_strongest": null, "kinetic_energy_and_motion": "C 48%, H 24%, S 18%"}, {"frequency_cm-1": 679, "symmetry": "A", "area_percent_of_strongest": null, "kinetic_energy_and_motion": "O 48%, C 46%; bends C₆H₈O₄S₂ groups"}, {"frequency_cm-1": 682, "symmetry": "B1", "area_percent_of_strongest": null, "kinetic_energy_and_motion": "O 50%, C 44%; bends C₆H₈O₄S₂ groups"}, {"frequency_cm-1": 684, "symmetry": "B3", "area_percent_of_strongest": null, "kinetic_energy_and_motion": "C 46%, O 39%; bends C₆H₈O₄S₂ groups"}, {"frequency_cm-1": 691, "symmetry": "B2", "area_percent_of_strongest": null, "kinetic_energy_and_motion": "C 47%, O 30%; bends C₆H₈O₄S₂ groups"}, {"frequency_cm-1": 784, "symmetry": "B3", "area_percent_of_strongest": null, "kinetic_energy_and_motion": "C 61%, S 15%; stretches C–S"}, {"frequency_cm-1": 785, "symmetry": "B2", "area_percent_of_strongest": null, "kinetic_energy_and_motion": "C 61%; stretches C–S"}, {"frequency_cm-1": 786, "symmetry": "A", "area_percent_of_strongest": null, "kinetic_energy_and_motion": "C 62%; stretches C–S"}, {"frequency_cm-1": 792, "symmetry": "B1", "area_percent_of_strongest": null, "kinetic_energy_and_motion": "C 62%; stretches C–S"}, {"frequency_cm-1": 835, "symmetry": "B3", "area_percent_of_strongest": null, "kinetic_energy_and_motion": "C 49%, H 47%; bends C₆H₈O₄S₂ groups"}, {"frequency_cm-1": 843, "symmetry": "B2", "area_percent_of_strongest": null, "kinetic_energy_and_motion": "H 51%, C 45%; bends C₆H₈O₄S₂ groups"}, {"frequency_cm-1": 874, "symmetry": "B1", "area_percent_of_strongest": null, "kinetic_energy_and_motion": "H 48%, C 47%; bends C₆H₈O₄S₂ groups"}, {"frequency_cm-1": 876, "symmetry": "A", "area_percent_of_strongest": null, "kinetic_energy_and_motion": "H 50%, C 45%; bends C₆H₈O₄S₂ groups"}, {"frequency_cm-1": 902, "symmetry": "B2", "area_percent_of_strongest": null, "kinetic_energy_and_motion": "C 52%, H 40%; bends C₆H₈O₄S₂ groups"}, {"frequency_cm-1": 909, "symmetry": "B3", "area_percent_of_strongest": null, "kinetic_energy_and_motion": "C 50%, H 40%; bends C₆H₈O₄S₂ groups"}, {"frequency_cm-1": 929, "symmetry": "B1", "area_percent_of_strongest": null, "kinetic_energy_and_motion": "C 43%, O 41%; stretches C–C"}, {"frequency_cm-1": 930, "symmetry": "A", "area_percent_of_strongest": null, "kinetic_energy_and_motion": "C 44%, O 42%; stretches C–C"}, {"frequency_cm-1": 932, "symmetry": "B2", "area_percent_of_strongest": null, "kinetic_energy_and_motion": "O 45%, C 44%; stretches C–C"}, {"frequency_cm-1": 934, "symmetry": "B3", "area_percent_of_strongest": null, "kinetic_energy_and_motion": "C 44%, O 42%; stretches C–C"}, {"frequency_cm-1": 941, "symmetry": "A", "area_percent_of_strongest": null, "kinetic_energy_and_motion": "C 53%, H 40%; bends C₆H₈O₄S₂ groups"}, {"frequency_cm-1": 942, "symmetry": "B1", "area_percent_of_strongest": null, "kinetic_energy_and_motion": "C 53%, H 40%; bends C₆H₈O₄S₂ groups"}, {"frequency_cm-1": 1047, "symmetry": "A", "area_percent_of_strongest": null, "kinetic_energy_and_motion": "C 72%, H 26%; stretches C–C"}, {"frequency_cm-1": 1049, "symmetry": "B1", "area_percent_of_strongest": null, "kinetic_energy_and_motion": "C 71%, H 27%; stretches C–C"}, {"frequency_cm-1": 1144, "symmetry": "B2", "area_percent_of_strongest": null, "kinetic_energy_and_motion": "H 92%; bends C₆H₈O₄S₂ groups"}, {"frequency_cm-1": 1149, "symmetry": "B3", "area_percent_of_strongest": null, "kinetic_energy_and_motion": "H 93%; bends C₆H₈O₄S₂ groups"}, {"frequency_cm-1": 1193, "symmetry": "B1", "area_percent_of_strongest": null, "kinetic_energy_and_motion": "H 85%; bends C₆H₈O₄S₂ groups"}, {"frequency_cm-1": 1194, "symmetry": "B3", "area_percent_of_strongest": null, "kinetic_energy_and_motion": "H 86%; bends C₆H₈O₄S₂ groups"}, {"frequency_cm-1": 1196, "symmetry": "A", "area_percent_of_strongest": null, "kinetic_energy_and_motion": "H 86%; bends C₆H₈O₄S₂ groups"}, {"frequency_cm-1": 1207, "symmetry": "B2", "area_percent_of_strongest": null, "kinetic_energy_and_motion": "H 87%; bends C₆H₈O₄S₂ groups"}, {"frequency_cm-1": 1230, "symmetry": "A", "area_percent_of_strongest": null, "kinetic_energy_and_motion": "H 87%; bends C₆H₈O₄S₂ groups"}, {"frequency_cm-1": 1232, "symmetry": "B1", "area_percent_of_strongest": null, "kinetic_energy_and_motion": "H 87%; bends C₆H₈O₄S₂ groups"}, {"frequency_cm-1": 1249, "symmetry": "B2", "area_percent_of_strongest": null, "kinetic_energy_and_motion": "H 77%, C 19%; bends C₆H₈O₄S₂ groups"}, {"frequency_cm-1": 1256, "symmetry": "A", "area_percent_of_strongest": null, "kinetic_energy_and_motion": "H 78%, C 18%; bends C₆H₈O₄S₂ groups"}, {"frequency_cm-1": 1257, "symmetry": "B3", "area_percent_of_strongest": null, "kinetic_energy_and_motion": "H 77%, C 19%; bends C₆H₈O₄S₂ groups"}, {"frequency_cm-1": 1264, "symmetry": "B1", "area_percent_of_strongest": null, "kinetic_energy_and_motion": "H 79%, C 17%; bends C₆H₈O₄S₂ groups"}, {"frequency_cm-1": 1307, "symmetry": "A", "area_percent_of_strongest": null, "kinetic_energy_and_motion": "H 80%, C 20%; bends C₆H₈O₄S₂ groups"}, {"frequency_cm-1": 1308, "symmetry": "B1", "area_percent_of_strongest": null, "kinetic_energy_and_motion": "H 80%, C 20%; bends C₆H₈O₄S₂ groups"}, {"frequency_cm-1": 1316, "symmetry": "B3", "area_percent_of_strongest": null, "kinetic_energy_and_motion": "H 79%, C 21%; bends C₆H₈O₄S₂ groups"}, {"frequency_cm-1": 1320, "symmetry": "B2", "area_percent_of_strongest": null, "kinetic_energy_and_motion": "H 78%, C 21%; bends C₆H₈O₄S₂ groups"}, {"frequency_cm-1": 1393, "symmetry": "B1", "area_percent_of_strongest": null, "kinetic_energy_and_motion": "C 50%, O 33%, H 17%; stretches C–O symmetrically"}, {"frequency_cm-1": 1395, "symmetry": "B3", "area_percent_of_strongest": null, "kinetic_energy_and_motion": "H 39%, C 38%, O 23%"}, {"frequency_cm-1": 1400, "symmetry": "A", "area_percent_of_strongest": null, "kinetic_energy_and_motion": "H 67%, C 22%; bends C₆H₈O₄S₂ groups"}, {"frequency_cm-1": 1401, "symmetry": "B2", "area_percent_of_strongest": null, "kinetic_energy_and_motion": "C 44%, O 28%, H 28%; stretches C–O symmetrically"}, {"frequency_cm-1": 1405, "symmetry": "A", "area_percent_of_strongest": null, "kinetic_energy_and_motion": "C 43%, O 29%, H 28%; stretches C–O symmetrically"}, {"frequency_cm-1": 1412, "symmetry": "B3", "area_percent_of_strongest": null, "kinetic_energy_and_motion": "H 56%, C 27%, O 17%; bends C₆H₈O₄S₂ groups"}, {"frequency_cm-1": 1413, "symmetry": "B2", "area_percent_of_strongest": null, "kinetic_energy_and_motion": "H 68%, C 21%; bends C₆H₈O₄S₂ groups"}, {"frequency_cm-1": 1416, "symmetry": "B1", "area_percent_of_strongest": null, "kinetic_energy_and_motion": "H 78%; bends C₆H₈O₄S₂ groups"}, {"frequency_cm-1": 1450, "symmetry": "B3", "area_percent_of_strongest": null, "kinetic_energy_and_motion": "H 93%; bends C₆H₈O₄S₂ groups"}, {"frequency_cm-1": 1450, "symmetry": "B2", "area_percent_of_strongest": null, "kinetic_energy_and_motion": "H 92%; bends C₆H₈O₄S₂ groups"}, {"frequency_cm-1": 1452, "symmetry": "B1", "area_percent_of_strongest": null, "kinetic_energy_and_motion": "H 91%; bends C₆H₈O₄S₂ groups"}, {"frequency_cm-1": 1460, "symmetry": "A", "area_percent_of_strongest": null, "kinetic_energy_and_motion": "H 93%; bends C₆H₈O₄S₂ groups"}, {"frequency_cm-1": 1582, "symmetry": "B2", "area_percent_of_strongest": null, "kinetic_energy_and_motion": "C 71%, O 26%; stretches C–O antisymmetrically"}, {"frequency_cm-1": 1589, "symmetry": "B3", "area_percent_of_strongest": null, "kinetic_energy_and_motion": "C 72%, O 27%; stretches C–O antisymmetrically"}, {"frequency_cm-1": 1591, "symmetry": "A", "area_percent_of_strongest": null, "kinetic_energy_and_motion": "C 71%, O 26%; stretches C–O antisymmetrically"}, {"frequency_cm-1": 1651, "symmetry": "B1", "area_percent_of_strongest": null, "kinetic_energy_and_motion": "C 69%, O 28%; stretches C–O antisymmetrically"}, {"frequency_cm-1": 3021, "symmetry": "B3", "area_percent_of_strongest": null, "kinetic_energy_and_motion": "H 94%; stretches C–H symmetrically"}, {"frequency_cm-1": 3023, "symmetry": "B1", "area_percent_of_strongest": null, "kinetic_energy_and_motion": "H 94%; stretches C–H symmetrically"}, {"frequency_cm-1": 3023, "symmetry": "A", "area_percent_of_strongest": null, "kinetic_energy_and_motion": "H 94%; stretches C–H symmetrically"}, {"frequency_cm-1": 3025, "symmetry": "B2", "area_percent_of_strongest": null, "kinetic_energy_and_motion": "H 94%; stretches C–H symmetrically"}, {"frequency_cm-1": 3028, "symmetry": "B2", "area_percent_of_strongest": null, "kinetic_energy_and_motion": "H 95%; stretches C–H symmetrically"}, {"frequency_cm-1": 3029, "symmetry": "A", "area_percent_of_strongest": null, "kinetic_energy_and_motion": "H 95%; stretches C–H symmetrically"}, {"frequency_cm-1": 3031, "symmetry": "B1", "area_percent_of_strongest": null, "kinetic_energy_and_motion": "H 95%; stretches C–H symmetrically"}, {"frequency_cm-1": 3032, "symmetry": "B3", "area_percent_of_strongest": null, "kinetic_energy_and_motion": "H 95%; stretches C–H symmetrically"}, {"frequency_cm-1": 3076, "symmetry": "B1", "area_percent_of_strongest": null, "kinetic_energy_and_motion": "H 91%; stretches C–H antisymmetrically"}, {"frequency_cm-1": 3077, "symmetry": "A", "area_percent_of_strongest": null, "kinetic_energy_and_motion": "H 91%; stretches C–H antisymmetrically"}, {"frequency_cm-1": 3085, "symmetry": "B3", "area_percent_of_strongest": null, "kinetic_energy_and_motion": "H 91%; stretches C–H antisymmetrically"}, {"frequency_cm-1": 3086, "symmetry": "B2", "area_percent_of_strongest": null, "kinetic_energy_and_motion": "H 91%; stretches C–H antisymmetrically"}, {"frequency_cm-1": 3090, "symmetry": "B1", "area_percent_of_strongest": null, "kinetic_energy_and_motion": "H 91%; stretches C–H antisymmetrically"}, {"frequency_cm-1": 3090, "symmetry": "A", "area_percent_of_strongest": null, "kinetic_energy_and_motion": "H 91%; stretches C–H antisymmetrically"}, {"frequency_cm-1": 3091, "symmetry": "B2", "area_percent_of_strongest": null, "kinetic_energy_and_motion": "H 91%; stretches C–H antisymmetrically"}, {"frequency_cm-1": 3092, "symmetry": "B3", "area_percent_of_strongest": null, "kinetic_energy_and_motion": "H 91%; stretches C–H antisymmetrically"}], "optical_modes_by_where_symmetry_allows_them": {"Raman": "31A", "Raman and infrared": "30B1 + 31B2 + 31B3"}, "mean_electronic_permittivity_in_PBEsol": null}, "ground_state": {"method": "r²SCAN+rVV10", "program": "dft", "energy_above_hull_meV_per_atom": 157, "magnetic_order": "antiferromagnetic"}, "notes_on_the_results": {"notes": ["By the unsettled areas, the line of largest area, at 3023 cm⁻¹ and of symmetry A, has an efficiency of 146 × 10⁻⁹ per cm and steradian, and 10% of the area of all the transverse lines. Together, they have 1426 × 10⁻⁹ per cm and steradian.", "The line at 3029 cm⁻¹ is 99% as strong as the strongest, so a small error could make them change places.", "In the vibration at 3023 cm⁻¹, with the largest move of an atom taken as 0.1 Å, the first-order changes of length include −0.01 to +0.11 Å for C–H (1.09 Å long).", "For the three strongest lines by the unsettled areas, the sites with at least 15% of the kinetic energy are: H1 (74%) and H2 (20%) in the A line at 3023 cm⁻¹; H4 (48%) and H3 (46%) in the A line at 3029 cm⁻¹; C3 (40%) and O2 (18%) in the A line at 1405 cm⁻¹. An element's sites are numbered in the structure's order.", "With a least direct gap of only 2.02 eV in PBEsol, the Raman strengths are rough, and in our test a gap of 1.2 eV gave ZnO the wrong strongest line. They grow fast as a gap narrows, so any error in the gap shows in them, and a laser of 2.33 eV that is near the real gap, or above it, gives other strengths, by resonance.", "A separate calculation of its harmonic spectrum, by frozen waves, found no imaginary mode at its own wavevectors.", "The remaining notes are on the crystal's structure and ground state.", "Its volume ends 5% smaller than in the measured structure from which it began. The calculation leaves out thermal and zero-point expansion."]}, "run_times": {"this_property": ["r²SCAN+rVV10 finite-difference Γ-point phonons with their ground state (42 atoms, 24 k-points, spin-polarised): 17 min on 16 vCPUs (AMD EPYC).", "PBEsol single point (42 atoms, 24 k-points, spin-polarised): 49 s on 4 vCPUs (Intel Xeon).", "PBEsol single point (42 atoms, 90 k-points, spin-polarised): 21 s on 16 vCPUs (AMD EPYC).", "PBEsol DFPT Raman tensors and χ⁽²⁾ with their ground state (42 atoms, 36 k-points, 96-point k-mesh for the field's response in a reduced basis, spin-polarised): 32 min on 16 vCPUs (Intel Xeon).", "PBEsol DFPT permittivity and Born charges with their ground state (42 atoms, 24 k-points, further k-points of its own for the field's response, spin-polarised): 40 s on 16 vCPUs (AMD EPYC).", "PBEsol single point with band energies, 2 runs (42 atoms, 90 k-points, spin-polarised): 63 s (bands at 73 k-points) and 66 s (bands at 81 k-points) on 16 vCPUs (Intel Xeon).", "Together these used 14 vCPU-hours."]}}